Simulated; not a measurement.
{"formula": "GeSbSe", "space_group": "C2/m", "property": "effective masses", "method": {"name": "r²SCAN+rVV10 without spin–orbit coupling or phonons, as the bare bands' conductivity masses, averaged over each edge's carriers at 300 K", "program": "The DFT code and BoltzTraP2 26.3.1"}, "notes": ["The layers lie in the bc plane.", "A carrier's mass is the harmonic mean over directions.", "The distance to the next band is the least at one k-point, among the states within 0.1 eV of the edge.", "Coordinates of k are in the reciprocal axes of the conventional cell."], "caution": "Some of these results are doubtful; see the notes after them.", "values": {"electron_mass_mₑ": 0.42, "electron_masses_by_direction_mₑ": {"at 25° from [101]": 0.26, "along b": 0.39, "at 2° from [10−1]": 1.4}, "electron_mass_within_layers_mₑ": 0.37, "electron_density_of_states_mass_mₑ": 0.92, "effective_density_of_conduction_states_at_300_K_per_cm3": 2.2e+19, "conduction_bottom_at": "zone-boundary point k = (0.5, 0.5, −0.5)", "distance_to_the_next_conduction_band_eV": 1.05, "hole_mass_mₑ": 0.26, "hole_masses_by_direction_mₑ": {"along b": 0.1, "at 17° from c": 0.95, "at 17° from the normal to the bc plane": 1.8}, "hole_mass_within_layers_mₑ": 0.18, "hole_density_of_states_mass_mₑ": 0.54, "effective_density_of_valence_states_at_300_K_per_cm3": 1e+19, "valence_top_at": "zone-boundary point k = (1, 0, −0.5)", "distance_to_the_next_valence_band_eV": 0.48}, "structure": {"cell": {"a": 11.634, "b": 4.14, "c": 7.057, "beta": 91}, "sites": [["Ge", "4i", 0.0553, 0, 0.2965], ["Sb", "4i", 0.3859, 0, 0.9215], ["Se", "4i", 0.1418, 0, 0.6065]], "relaxed_in": "r²SCAN+rVV10", "starting_structure": "a calculated one from the Alexandria database"}, "ground_state": {"method": "r²SCAN+rVV10", "program": "dft", "energy_above_hull_meV_per_atom": 66, "magnetic_order": "none"}, "notes_on_the_results": {"notes": ["The gap of these bands, 0.21 eV, is well under HSE06's with spin–orbit coupling, 0.53, so a light band's mass is probably too light.", "The remaining notes are on the crystal's structure and ground state.", "Another structure of this formula, one built by analogy with a form of GeAsSe, in space group Pnna, lies 52 meV per atom below the crystal.", "In r²SCAN+rVV10, a gap as narrow as this crystal's is often half the real one, or less."], "on_the_method": {"known_error": "These bands' gap is far from HSE06's, which our tests don't cover, and a light band's mass can then be off by a factor of two or more."}}, "run_times": {"this_property": ["r²SCAN+rVV10 single point with band energies (6 atoms, 144 k-points, bands at 86 k-points): 15 s on 4 vCPUs (AMD EPYC).", "r²SCAN+rVV10 single point with band energies, 4 runs (6 atoms, 144 k-points): from 7 s (bands at 320 k-points) to 9 s (bands at 290 k-points) on 16 vCPUs (AMD EPYC), summing to 31 s.", "BoltzTraP2, band interpolation and Boltzmann transport (6 atoms, 2 bands, 600 irreducible k-points): 9 s on 4 vCPUs (Intel Xeon).", "Together these used 9.9 vCPU-minutes."]}}